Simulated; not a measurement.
{"title": "On YF₃(010), one Y atom takes 1 OCH₃ in exchange for the surface's halide", "sort": "ligand exchange", "process": "A model of a step in thermal atomic layer etching. Materials and reagents are varied systematically, so this pair needn't be a known or workable etch.", "surface": "YF₃(010). The reacting atom is one of the top Y atoms, chosen for its low coordination. It starts with 8 F as neighbours, of which no F is terminal.", "notation": "Each energy is that of its equation's right side less the left, so it's negative where energy is released. What isn't in square brackets is a gas.", "series": [{"series": "On fluorides and fluorinated surfaces, a metal atom takes 1 OCH₃ in exchange for the surface's halide", "what_changes": "the surface", "here": "YF₃(010)"}, {"series": "On YF₃(010), one Y atom takes 1 of an anionic ligand in exchange for the surface's halide", "what_changes": "the ligand", "here": "OCH₃"}, {"series": "On YF₃(010), one Y atom takes one OCH₃ after another", "what_changes": "their number", "here": 1}], "method": {"slab": "The slab was cut from the crystal, at r²SCAN+rVV10's lattice, as a stoichiometric and nonpolar one whose ending the learned potential PET-MAD chose. Both its sides were relaxed in r²SCAN+rVV10 before its lowest atoms were held. For this record DFT relaxed all but the 36 held atoms of the slab's 144 (Y₃₆F₁₀₈), in a periodic cell of 13.02 by 13.46 Å at 71° (1.66 nm²) that is 30 Å high.", "dft": "Plane-wave PAW DFT in our DFT code, with a cutoff of 570 eV (around which the plane waves fade out), the Γ point alone, Gaussian smearing of 0.02 eV and a dipole correction. Each gas is one molecule in a box, at the same cutoff. Structures were converged on r²SCAN+rVV10's own forces, to 0.03 eV/Å unless a doubt says otherwise, by our optimiser, in which a learned potential only chooses the next point. Each energy is then a single point with a search for lower electronic states, magnetic ones included. The values in HSE06-D3(BJ), rev-vdW-DF2, RPBE and ωB97M-V are such single points on r²SCAN+rVV10's structures, and not those methods' own minima or saddles. RPBE has no dispersion term, so can put a state that dispersion binds, as it does a large adsorbed molecule, far too high.", "search": "Each changed surface was searched with the potential PET-MAD-S 1.6, learned from r²SCAN without spin, with D3(BJ) added, in 144 to 480 relaxations from random starts, short hot dynamics, ligands placed anew and hops of anions. Only forms in which every ligand is whole and bonded to the reacting atom, and no other metal atom has moved by over 1.6 Å, were counted. Those counts include a deeper search, from new starts and with more moves of anions, for the surface without its Y atom and 3 F. The vacancy was also searched without the limit on moves, which gained 0.1 eV at most. Molecules' shapes and spins were searched with the learned potential OrbMol-v2. DFT relaxed the lowest one or few of each, and its own lowest is given. A lower form may exist.", "crystal": "The bulk crystal is YF₃ in the space group Pnma, relaxed in r²SCAN+rVV10, with a 4×3×5 mesh of k-points."}, "known_errors": ["This sort missed our check against the temperatures at which chlorosilanes and TiCl₄ begin to etch fluoride powders, which tests only an order. Over 17 cases, the energy of an atom's whole removal from one flat face in r²SCAN+rVV10 put 28 of 38 like pairs (74%) in the measured order, where the mark was 75% and chance gives 50%. Those cases rest on seven slabs, and no other ligand or sort of surface was tested.", "A search with twice the effort and another seed led DFT to a form of one of the changed surfaces over 0.1 eV lower in 11 of 46 repeated cases (by up to 1.33 eV). Those repeats were made without any deeper search. On halides, slabs with 1.5 to 2.1 times the atoms changed 12 cases' energies by 0.076 eV on average (2.1% of their mean size), and by at most 0.22. VASP, on the same structures and where it found the same total moments, changed 26 cases' energies by 0.035 eV on average (1.3% of their mean size), and by at most 0.18. A finer k-mesh changed 24 cases' energies by 0.007 eV on average (0.2% of their mean size), and by at most 0.08.", "With two or more ligands on the atom, one search alone can miss a far lower form. ", "Molecules and crystals passed our check of the changes between like cases, against measured or tabulated enthalpies, which include the vibrations that these energies lack. r²SCAN+rVV10's mean errors, with their shares of the enthalpies' mean size, were 0.17 eV (5%) for 19 sublimations of halides, 0.10 eV (9%) for 13 gaseous dimers and adducts, 0.31 eV (33%) for 9 gas reactions that each exchange two to four F for Cl (half of it from InF₃ alone) and 0.33 eV (35%) for 4 reactions that form gaseous acetylacetonates. In the first two groups its values mostly lie above the enthalpies. On r²SCAN+rVV10's structures the four shares were 4, 8, 50 and 52% in HSE06-D3(BJ); 11, 10, 39 and 46% in rev-vdW-DF2; 43, 42, 41 and 53% in RPBE; 4, 5, 35 and 24% in ωB97M-V.", "Energies are electronic ones, extrapolated to no smearing, with no zero-point, thermal or entropy terms and no spin–orbit coupling. They hold for this slab and coverage, and the slab's size wasn't varied for this case.", "These are differences between minima. No barrier was calculated, nor any decomposition of the ligands, and each gas is the one written molecule, though some would condense or form larger ones."], "values": [{"quantity": "energy to take up the last ligand from its acid", "definition": "[the starting surface] + CH₃OH → [the surface with 1 OCH₃ on its Y atom and 1 F fewer] + HF", "eV": {"r²SCAN+rVV10": 0.52, "HSE06-D3(BJ)": 0.47, "rev-vdW-DF2": 0.5, "RPBE": 0.8, "ωB97M-V": 0.5}, "agreement": "The 4 methods with dispersion agree on the sign, and span 0.05 eV, or 10% of r²SCAN+rVV10's value. RPBE, without dispersion, has the same sign as r²SCAN+rVV10."}, {"quantity": "energy for the atom to leave with its ligands", "definition": "[the surface with 1 OCH₃ on its Y atom and 1 F fewer] → [the surface without its Y atom and 3 F] + YF₂(OCH₃)", "eV": {"r²SCAN+rVV10": 6.61, "HSE06-D3(BJ)": 6.02, "rev-vdW-DF2": 5.64, "RPBE": 3.3, "ωB97M-V": 6.7}, "agreement": "The 4 methods with dispersion agree on the sign, and span 1.06 eV, or 16% of r²SCAN+rVV10's value. RPBE, without dispersion, has the same sign as r²SCAN+rVV10."}, {"quantity": "energy for the atom to leave as its plain halide", "definition": "[the starting surface] → [the surface without its Y atom and 3 F] + YF₃", "eV": {"r²SCAN+rVV10": 6.57, "HSE06-D3(BJ)": 5.97, "rev-vdW-DF2": 5.6, "RPBE": 3.51, "ωB97M-V": 6.66}, "agreement": "The 4 methods with dispersion agree on the sign, and span 1.06 eV, or 16% of r²SCAN+rVV10's value. RPBE, without dispersion, has the same sign as r²SCAN+rVV10."}, {"quantity": "energy of the whole removal from this site", "definition": "[the starting surface] + CH₃OH → [the surface without its Y atom and 3 F] + YF₂(OCH₃) + HF", "eV": {"r²SCAN+rVV10": 7.13, "HSE06-D3(BJ)": 6.49, "rev-vdW-DF2": 6.14, "RPBE": 4.1, "ωB97M-V": 7.2}, "agreement": "The 4 methods with dispersion agree on the sign, and span 1.06 eV, or 15% of r²SCAN+rVV10's value. RPBE, without dispersion, has the same sign as r²SCAN+rVV10."}, {"quantity": "energy of the whole removal from the bulk crystal", "definition": "[one Y atom's share of the bulk crystal] + CH₃OH → YF₂(OCH₃) + HF", "eV": {"r²SCAN+rVV10": 5.38, "HSE06-D3(BJ)": 5.02, "rev-vdW-DF2": 4.66, "RPBE": 3.21, "ωB97M-V": 5.36}, "agreement": "The 4 methods with dispersion agree on the sign, and span 0.72 eV, or 13% of r²SCAN+rVV10's value. RPBE, without dispersion, has the same sign as r²SCAN+rVV10."}, {"quantity": "energy to take up the last ligand from another reagent", "definition": "[the starting surface] + Si(CH₃)₃(OCH₃) → [the surface with 1 OCH₃ on its Y atom and 1 F fewer] + SiF(CH₃)₃", "eV": {"r²SCAN+rVV10": -0.03, "HSE06-D3(BJ)": -0.04, "rev-vdW-DF2": -0.01, "RPBE": 0.19, "ωB97M-V": -0.02}, "agreement": "The 4 methods with dispersion agree on the sign, and span 0.03 eV."}, {"quantity": "energy of the whole removal from this site by that reagent", "definition": "[the starting surface] + Si(CH₃)₃(OCH₃) → [the surface without its Y atom and 3 F] + YF₂(OCH₃) + SiF(CH₃)₃", "eV": {"r²SCAN+rVV10": 6.58, "HSE06-D3(BJ)": 5.98, "rev-vdW-DF2": 5.63, "RPBE": 3.49, "ωB97M-V": 6.69}, "agreement": "The 4 methods with dispersion agree on the sign, and span 1.06 eV, or 16% of r²SCAN+rVV10's value. RPBE, without dispersion, has the same sign as r²SCAN+rVV10."}], "states": {"about": "All of these are r²SCAN+rVV10's, unless a key names another method. An atom's number is its place in the cell, and a bonded neighbour is any atom within about 1.3 times the sum of the covalent radii. A slab's gap and edges are those of the whole thin slab at its k-points, surface states and underside included, so they aren't the material's own. Where a molecule has no bound empty level, its LUMO is a state of its box. The dipole is the whole cell's, and is positive where its positive end is on top. Numbers differ from state to state. Positions are those of the reacting atom, its ligands and their bonded neighbours, or of the atoms around a vacancy, with the vacuum along +z.", "each": [{"state": "the starting surface", "formula": "Y₃₆F₁₀₈", "bonded_neighbours_Å": {"Y27": "8 F at 2.22 to 2.46"}, "bonds_that_tie_it_to_the_surface_Å": {"Y27": [2.22, 2.22, 2.26, 2.27, 2.28, 2.32, 2.39, 2.46]}, "bader_charges_e": {"Y27": 2.43}, "gap_eV": {"r²SCAN+rVV10": 7.86, "HSE06-D3(BJ)": 9.2}, "band_edges_from_the_vacuum_eV": {"r²SCAN+rVV10": {"highest_filled": -9.48, "lowest_empty": -1.62}, "HSE06-D3(BJ)": {"highest_filled": -10.58, "lowest_empty": -1.39}}, "dipole_e_Å": 0.01, "positions_Å": "Y27 10.50 5.57 14.11; F57 12.57 6.51 14.15; F61 10.30 7.43 12.80; F67 8.23 6.51 14.16; F95 11.31 3.32 14.16; F101 11.38 5.33 11.98; F102 9.23 4.24 12.80; F124 10.25 7.39 15.37; F128 9.29 4.20 15.37"}, {"state": "the surface with 1 OCH₃ on its Y atom and 1 F fewer", "formula": "Y₃₆CH₃OF₁₀₇", "other_starts_relaxed_by_dft_lie_higher_by_eV": [0.32, 0.32], "bonded_neighbours_Å": {"Y27": "F127 2.23, F102 2.27, F57 2.28, F61 2.29, F101 2.34, F95 2.40, F67 2.43, O144 2.28"}, "bonds_that_tie_it_to_the_surface_Å": {"Y27": [2.23, 2.27, 2.28, 2.29, 2.34, 2.4, 2.43]}, "ligands'_bonds_to_metal_atoms_Å": ["OCH₃: O144–Y11 2.26, O144–Y27 2.28"], "rise_from_its_starting_place_Å": 0.01, "bader_charges_e": {"Y27": 2.41, "O144": -1.28, "sum over the ligands": -0.73}, "gap_eV": {"r²SCAN+rVV10": 5.69, "HSE06-D3(BJ)": 6.74}, "band_edges_from_the_vacuum_eV": {"r²SCAN+rVV10": {"highest_filled": -7.15, "lowest_empty": -1.46}, "HSE06-D3(BJ)": {"highest_filled": -7.97, "lowest_empty": -1.23}}, "dipole_e_Å": 0.17, "positions_Å": "Y11 9.03 8.75 14.12; Y27 10.49 5.58 14.13; F57 12.57 6.50 14.15; F61 10.31 7.43 12.80; F67 8.24 6.50 14.13; F95 11.31 3.32 14.16; F101 11.37 5.33 11.98; F102 9.23 4.24 12.80; F127 9.28 4.18 15.38; O144 10.21 7.39 15.48; C145 11.06 7.79 16.54; H146 11.16 8.88 16.57; H147 10.66 7.47 17.50; H148 12.07 7.35 16.44"}, {"state": "CH₃OH", "formula": "CH₄O", "bonded_neighbours_Å": {"H1": "O2 0.96"}, "bader_charges_e": {"H1": 0.56, "O2": -1.11}}, {"state": "HF", "formula": "HF", "bonded_neighbours_Å": {"H1": "F2 0.92"}, "bader_charges_e": {"H1": 0.72, "F2": -0.72}}, {"state": "the surface without its Y atom and 3 F", "formula": "Y₃₅F₁₀₅", "other_starts_relaxed_by_dft_lie_higher_by_eV": [0.08, 0.15], "bonded_neighbours_Å": {"F100": "Y27 2.15, Y29 2.22", "F60": "Y11 2.14, Y12 2.28", "F99": "Y12 2.16, Y26 2.18", "F124": "Y11 2.20, Y30 2.24", "F93": "Y25 2.17, Y27 2.21", "Y27": "F100 2.15, F96 2.20, F93 2.21, F103 2.22, F107 2.28, F125 2.28, F102 2.41", "Y11": "F60 2.14, F124 2.20, F70 2.23, F121 2.24, F64 2.25, F66 2.28, F57 2.48", "F56": "Y8 2.17, Y34 2.24"}, "gap_eV": {"r²SCAN+rVV10": 7.24, "HSE06-D3(BJ)": 8.47}, "dipole_e_Å": 0.33, "positions_Å": "Y11 9.01 8.77 13.99; Y27 9.16 2.35 14.03; F56 13.67 7.05 15.16; F60 10.40 7.58 12.88; F93 11.24 2.96 14.44; F99 11.41 5.34 11.85; F100 9.31 4.11 12.81; F124 8.19 6.81 14.54"}, {"state": "YF₂(OCH₃)", "formula": "YCH₃OF₂", "bonded_neighbours_Å": {"Y1": "F3 2.01, F2 2.01, O4 2.01"}, "bader_charges_e": {"Y1": 2.29, "F2": -0.78, "F3": -0.78, "O4": -1.3}, "homo_lumo_gap_eV": {"r²SCAN+rVV10": 4.46, "HSE06-D3(BJ)": 5.21}, "positions_Å": "Y1 7.52 7.41 8.20; F2 8.09 7.01 6.32; F3 6.10 6.29 9.07; O4 8.41 8.89 9.23; C5 9.02 9.92 9.95; H6 9.90 9.54 10.49; H7 9.35 10.72 9.28; H8 8.34 10.35 10.69"}, {"state": "YF₃", "formula": "YF₃", "bonded_neighbours_Å": {"Y1": "F2 1.99, F4 1.99, F3 1.99"}, "bader_charges_e": {"Y1": 2.32, "F4": -0.77}}, {"state": "Si(CH₃)₃(OCH₃)", "formula": "SiC₄H₁₂O", "bonded_neighbours_Å": {"Si1": "O14 1.65, C6 1.86, C10 1.87, C2 1.87"}, "bader_charges_e": {"Si1": 3.05, "C10": -0.73, "O14": -1.42}}, {"state": "SiF(CH₃)₃", "formula": "SiC₃H₉F", "bonded_neighbours_Å": {"Si1": "F2 1.61, C11 1.86, C3 1.86, C7 1.86"}, "bader_charges_e": {"Si1": 3.06, "F2": -0.88, "C11": -0.75}}]}, "run_times": ["r²SCAN+rVV10 relaxation in our DFT code, with the learned potential PET-MAD choosing the steps, 10 runs (140 to 148 atoms): 48 to 207 s each on 16 vCPUs (AMD EPYC, Intel Xeon).", "r²SCAN+rVV10 single point in our DFT code, with a search for lower electronic states, 10 runs (140 to 148 atoms): 97 to 298 s each on 16 vCPUs (AMD EPYC, Intel Xeon, Intel Xeon 6975P-C).", "search for low forms with the learned potential PET-MAD and D3(BJ), 5 runs (140 to 148 atoms): 2,234 to 5,103 s each on 16 vCPUs (AMD EPYC).", "search for low forms with the learned potential PET-MAD and D3(BJ) (144 atoms): 2,673 s on 32 vCPUs (AMD EPYC).", "rev-vdW-DF2 single point in our DFT code, with a search for lower electronic states, 4 runs (140 to 148 atoms): 47 to 98 s each on 16 vCPUs (AMD EPYC).", "RPBE single point in our DFT code, with a search for lower electronic states, 4 runs (140 to 148 atoms): 35 to 219 s each on 16 vCPUs (AMD EPYC, Intel Xeon).", "HSE06-D3(BJ) single point in our DFT code, with a search for lower electronic states, 2 runs (140 to 144 atoms): 19 to 22 s each on one H200.", "ωB97M-V single point in our DFT code, with a search for lower electronic states, 2 runs (140 to 144 atoms): 54 s each on one H200.", "HSE06-D3(BJ) single point in our DFT code, with a search for lower electronic states (148 atoms): 1,304 s on 16 vCPUs (Intel Xeon).", "a run of our DFT code that needed more memory (148 atoms): 1,833 s on 16 vCPUs (Intel Xeon).", "ωB97M-V single point in our DFT code, with a search for lower electronic states, 2 runs (140 to 148 atoms): 56 to 104 s each on one H100.", "search for a molecule's low forms with the learned potential OrbMol-v2, 6 runs (2 to 18 atoms): 9 to 34 s each on 8 vCPUs (AMD EPYC, Intel Xeon).", "r²SCAN+rVV10 relaxation of a molecule in our DFT code, with the learned potential OrbMol-v2 choosing the steps, 6 runs (2 to 18 atoms): 12 to 25 s each on 16 vCPUs (AMD EPYC).", "r²SCAN+rVV10 single point of a molecule in our DFT code, with a search for lower electronic states, 6 runs (2 to 18 atoms): 32 to 64 s each on 8 vCPUs (AMD EPYC).", "rev-vdW-DF2 single point of a molecule in our DFT code, with a search for lower electronic states, 6 runs (2 to 18 atoms): 18 to 117 s each on 8 vCPUs (AMD EPYC, Intel Xeon).", "RPBE single point of a molecule in our DFT code, with a search for lower electronic states, 6 runs (2 to 18 atoms): 9 to 96 s each on 8 vCPUs (AMD EPYC, Intel Xeon).", "HSE06-D3(BJ) single point of a molecule in our DFT code, with a search for lower electronic states, 4 runs (2 to 14 atoms): 19 to 38 s each on 8 vCPUs (AMD EPYC).", "ωB97M-V single point of a molecule in our DFT code, with a search for lower electronic states, 3 runs (2 to 6 atoms): 66 to 103 s each on 8 vCPUs (AMD EPYC).", "HSE06-D3(BJ) single point in our DFT code, with a search for lower electronic states (140 atoms): 21 s on one H100.", "HSE06-D3(BJ) single point of a molecule in our DFT code, with a search for lower electronic states (8 atoms): 56 s on 16 vCPUs (Intel Xeon).", "ωB97M-V single point of a molecule in our DFT code, with a search for lower electronic states (8 atoms): 103 s on 16 vCPUs (AMD EPYC).", "HSE06-D3(BJ) single point of a molecule in our DFT code, with a search for lower electronic states (18 atoms): 10 s on one H200.", "ωB97M-V single point of a molecule in our DFT code, with a search for lower electronic states, 2 runs (14 to 18 atoms): 18 to 20 s each on one H200.", "a run of our DFT code that needed more memory (14 atoms): 55 s on 8 vCPUs (AMD EPYC).", "r²SCAN+rVV10 single point of the bulk crystal in our DFT code, with a search for lower electronic states (16 atoms): 11 s on 16 vCPUs (AMD EPYC).", "rev-vdW-DF2 single point of the bulk crystal in our DFT code, with a search for lower electronic states (16 atoms): 7 s on 16 vCPUs (AMD EPYC).", "RPBE single point of the bulk crystal in our DFT code, with a search for lower electronic states (16 atoms): 6 s on 16 vCPUs (AMD EPYC).", "HSE06-D3(BJ) single point of the bulk crystal in our DFT code, with a search for lower electronic states (16 atoms): 19 s on one H100.", "ωB97M-V single point of the bulk crystal in our DFT code, with a search for lower electronic states (16 atoms): 21 s on one H100."]}